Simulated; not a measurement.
{"series": "The resistivity of foreign atoms on the Pt site of Pt2Si", "what_changes": "the foreign element", "about": "These values are gathered from the members' own records, and the series may have further members that aren't given here. A pair of members is compared in the methods that have both. The methods disagree on it if two put it in opposite orders, each by more than any stated margin, and it's otherwise too close to tell if one is within that margin. Signs are counted likewise. A percentage is null where the mean size is within the margin. Agreement between methods doesn't show that they're right.", "quantities": [{"quantity": "the added resistivity in the dilute limit, in µΩ·cm per at.%, as a mean over directions", "methods_and_checks": ["The cold residual resistivity of a lone relaxed defect, by plane-wave PAW DFT, with no spin–orbit coupling. This method passed its lab check on elemental metals. The main method differed from the measured residual resistivities of 67 solutes and vacancies, in 12 elemental metals, by 30% on average, where our limit for passing is 35%. The 6 vacancies were off by a factor of 1.6 on average (5 too high), and the 12 solutes in cobalt by a factor of 1.6 on average (11 too low). The worst was a magnetic solute, too low by a factor of 4.9 in r²SCAN, but within a quarter in three other functionals. The main method differed from 6 less certain values, among them Ru's only two, by a factor of 2.3 on average. We found no measurement for Rh, Ir or a compound."], "members": [{"member": "C begun on the Pt site, with a host atom displaced", "note": "A host atom has moved 1.15 Å from its site, so the name says only how the defect began, and the method is less reliable for it.", "r²SCAN": 20.5, "PBEsol": 20.7, "RPBE": 21.0, "LAK": 20.6}, {"member": "N begun on the Pt site, with a host atom displaced", "note": "A host atom has moved 1.29 Å from its site, so the name says only how the defect began, and the method is less reliable for it.", "r²SCAN": 19.6, "PBEsol": 19.7, "RPBE": 20.0, "LAK": 19.8}, {"member": "O bound to a vacancy on the Pt site", "note": "Spin–orbit coupling, which these values lack, raises the small cell's by 21%.", "r²SCAN": 12.6, "PBEsol": 12.8, "RPBE": 12.2, "LAK": 12.5}, {"member": "Cl", "r²SCAN": 26.3, "PBEsol": 27.1, "RPBE": 25.8, "LAK": 25.3}], "agreement": {"margin": 0.1, "all methods": {"on_each_member's_sign": {"agree": 4, "disagree": 0}, "on_each_pair's_order": {"agree": 6, "disagree": 0}}, "PBEsol against r²SCAN": {"on_each_member's_sign": {"agree": 4, "disagree": 0}, "on_each_pair's_order": {"agree": 6, "disagree": 0}, "mean_difference": 0.325, "mean_absolute_difference_as_percent_of_the_mean_size": 1.6, "mean_absolute_difference_in_changes_between_members_as_percent_of_their_mean_size": 5.0}, "RPBE against r²SCAN": {"on_each_member's_sign": {"agree": 4, "disagree": 0}, "on_each_pair's_order": {"agree": 6, "disagree": 0}, "mean_difference": 0.0, "mean_absolute_difference_as_percent_of_the_mean_size": 2.3, "mean_absolute_difference_in_changes_between_members_as_percent_of_their_mean_size": 9.0}, "LAK against r²SCAN": {"on_each_member's_sign": {"agree": 4, "disagree": 0}, "on_each_pair's_order": {"agree": 6, "disagree": 0}, "mean_difference": -0.2, "mean_absolute_difference_as_percent_of_the_mean_size": 1.8, "mean_absolute_difference_in_changes_between_members_as_percent_of_their_mean_size": 9.0}}}]}